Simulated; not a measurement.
{"formula": "Y4SnBi3", "space_group": "Pm-3m", "property": "orbital make-up of the electronic states", "method": {"name": "r²SCAN+rVV10, with Löwdin's projections of the states", "program": "our DFT code", "known_error": "In our tests on 61 crystals, our DFT code and VASP agreed within 0.05 eV on a centre and 1 point on a share nine times in ten, but another choice of orbitals often changes a share by 10 to 60% of itself, and typically moves a centre by 0.1 eV, or by 0.3 for an early metal's d and 0.7 for a metal's p."}, "notes": ["Our DFT code projects the states on free atoms' orbitals, made orthogonal by Löwdin's method, and our own script averages over energy, so counts and shares are approximate.", "A shell's centre is the mean energy of the middle 80% of its filled states, over all its element's atoms, and its marks are the means around their 10% and 90% points. Its count includes its share of the bonds, so a formally empty shell has one too.", "Energies are from the Fermi level, and states are counted down to −17 eV. A shell may have gaps between its marks, so its centre is a mean and needn't be a level. Weight in a distant band can pull a mark far out, and the centre too.", "Densities of states are of both spins, and are converged to about 5%, except beside narrow peaks and in dips. Those at the Fermi level are averaged over about 0.1 eV, so beside a steep edge they take in its tail.", "The rest of the states lies in shells that aren't named, such as most elements' outer s, or in no orbital, as between the atoms. Most metals' empty p shells aren't projected on, so their neighbours' counts and shares take in part of that weight.", "The d shell of Y is wide enough to take in part of the neighbours' states, so its weight in the filled states and at the Fermi level can be too high.", "These states are calculated without spin–orbit coupling, which would split Bi 6p and Sn 5p."], "structure": {"cell": {"a": 6.27}, "sites": [["Y", "1a", 0, 0, 0], ["Y", "3c", 0, 0.5, 0.5], ["Sn", "1b", 0.5, 0.5, 0.5], ["Bi", "3d", 0.5, 0, 0]], "relaxed_in": "r²SCAN+rVV10", "starting_structure": "a calculated one from the Alexandria database"}, "values": {"filled_shells": {"Y 4d": {"electrons_per_atom": 2.0, "centre_eV": null, "lower_mark_eV": null, "upper_mark_eV": -0.5}, "Sn 5s": {"electrons_per_atom": 1.4, "centre_eV": -6.77, "lower_mark_eV": -6.9, "upper_mark_eV": -5.4}, "Sn 5p": {"electrons_per_atom": 3.1, "centre_eV": -1.17, "lower_mark_eV": -2.9, "upper_mark_eV": -0.3}, "Bi 6s": {"electrons_per_atom": 1.6, "centre_eV": -10.49, "lower_mark_eV": -10.9, "upper_mark_eV": -10.0}, "Bi 6p": {"electrons_per_atom": 3.8, "centre_eV": -1.94, "lower_mark_eV": -3.2, "upper_mark_eV": -0.8}}, "states_at_the_fermi_level_per_eV_per_atom": 0.28, "mean_states_per_eV_per_atom_in_ranges_from_the_fermi_level": {"−1.5 to 0 eV": 0.91, "−0.3 to 0 eV": 0.34, "0 to 0.3 eV": 0.25, "0 to 1.5 eV": 0.21}, "shares_at_the_fermi_level_percent": {"Y 4d": 41, "Sn 5p": 35, "Bi 6p": 21, "the rest": 2}, "states_at_the_fermi_level_per_eV_per_atom_of_its_element": {"Y 4d": 0.23, "Sn 5s": 0.007, "Sn 5p": 0.79, "Bi 6s": 0.002, "Bi 6p": 0.15}}, "ground_state": {"method": "r²SCAN+rVV10", "program": "our DFT code", "energy_above_hull_meV_per_atom": 58, "magnetic_order": "none"}, "notes_on_the_results": {"notes": ["Part of Y 4d lies far down, among the s bands, which pull its lower mark down to −7.0 eV, and can pull its centre too, which comes out at −1.81 eV, so neither is given as a value.", "Within 1.5 eV of the Fermi level the density of states, per eV and atom and averaged over about 0.1 eV, is highest (1.51) at −1.40 eV. It stays above half of that from −1.88 to −0.53 eV, which reaches beyond those 1.5 eV. Within 1.5 eV of the Fermi level it is lowest (0.10) at +0.65 eV."]}, "run_times": {"this_property": ["Our DFT code, r²SCAN+rVV10 single point with density of states (8 atoms, 6×6×6 k-mesh, 11×11×11 k-mesh for the density of states): 11 s on 16 vCPUs (AMD EPYC)."]}}